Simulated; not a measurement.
{"formula": "Tl2Pb3NpSe6", "space_group": "C2/m", "property": "magnetic ordering temperature, exchange couplings and magnons", "method": {"name": "r²SCAN linear response, with a classical Monte Carlo", "program": "The DFT code and UppASD 6.0.2", "known_error": "Our tests had too few crystals with such spins to give its error."}, "notes": ["These values belong to the calculated collinear order, which may well not be the real one, and another order would have others.", "The spins are turned slightly, with all the electrons free to relax, and the energy is mapped on E = −Σ J e·e over pairs of unit vectors, so a positive J favours parallel spins.", "The response is on a k-mesh of 54 points, with 252 empty bands and a smearing of 0.05 eV.", "The Curie–Weiss temperature is much rougher than an ordering temperature, and can have the wrong sign where couplings compete.", "With the same couplings, quantum spins S would have mean-field and Curie–Weiss temperatures (S + 1)/S times as large as these classical ones.", "The remaining notes are on the crystal's structure and ground state.", "A partly filled 5f shell has several states in r²SCAN, and a calculation can end in one that is up to 0.1 eV per atom above the lowest, with another gap and another ranking of the magnetic orders.", "The ground state's moments on neptunium are the spins alone, without the orbital moments that spin–orbit coupling brings. The real moments on neptunium, and their order, may be quite different, or they may vanish.", "r²SCAN puts the filled 5f levels of neptunium too high and the empty ones too low, so the real gap may be much wider than r²SCAN's. The ground state leaves out spin–orbit coupling, which may narrow or close its gap.", "r²SCAN+rVV10 can choose the wrong magnetic order, or give one to a crystal that really has none."], "caution": "Some of these results are doubtful; see the notes after them.", "values": {"neel_temperature_K": null}, "structure": {"cell": {"a": 7.72, "b": 13.278, "c": 7.388, "beta": 110.09}, "sites": [["Tl", "4g", 0, 0.1692, 0], ["Pb", "2c", 0, 0, 0.5], ["Pb", "4h", 0, 0.3386, 0.5], ["Np", "2b", 0, 0.5, 0], ["Se", "4i", 0.2821, 0, 0.2535], ["Se", "8j", 0.2293, 0.3518, 0.2408]], "relaxed_in": "r²SCAN+rVV10", "starting_structure": "a calculated one from the Alexandria database"}, "ground_state": {"method": "r²SCAN+rVV10", "program": "dft", "energy_above_hull_meV_per_atom": 18, "magnetic_order": "antiferromagnetic"}, "notes_on_the_results": {"notes": ["Because of the f moments of Np, none of the figures below is given as a value.", "In this calculation it is an insulator. Its spins are Np 3.00 μB, with what they induce around them. Spin–orbit coupling is left out, and the functional describes the f moments of Np badly, so what follows may be far from the truth.", "The chief couplings in meV, each with the first atom's number of such neighbours and how their spins lie: Np–Np +0.16 (2 at 7.39 Å, opposed), −0.19 (4 at 7.68 Å, opposed), −0.12 (2 at 7.72 Å, parallel), −0.20 (2 at 8.66 Å, opposed), −0.07 (4 at 9.69 Å, parallel), +0.16 (2 at 12.38 Å, opposed).", "All of one atom's couplings add up to: Np +0.28 meV. In such a sum each counts as positive where it favours this order. The model fades them out between 7 and 14 Å, and each sum is of the faded ones, though the chief couplings are given whole. In the model, parallel spins lie 0.72 meV per spin above this order, with the structure held.", "Cooled in UppASD, the model ends in a spiral or canted state, 0.40 meV per spin below this order. That gain is 73.8% of the cooled state's energy. In that state the Np–Np pairs at 7.39 Å that are opposed in this order have a mean cosine of +0.96, and the Np–Np pairs at 7.68 Å that are opposed in this order have a mean cosine of −0.50.", "In a classical Monte Carlo (UppASD) the cooled state orders at 2.6 K, against 4.1 K in mean field. That state isn't the collinear order that was calculated. Couplings from small turns may not hold so far from the calculated order, so they suggest only that turning some spins would lower it. The Curie–Weiss temperature is −4.5 K for these classical spins.", "In our tests this response put near neighbours' couplings up to about 4 meV too far in favour of the order that it started from. With couplings as weak as these, that can decide whether the order is stable, and raise its temperature and its magnons' energies and speeds."]}, "run_times": {"this_property": ["r²SCAN single point (24 atoms, 24 k-points, spin-polarised, light settings): 57 s on 16 vCPUs (Intel Xeon).", "r²SCAN single point with exchange couplings (24 atoms, 54 k-points, spin-polarised): 13 min on 32 vCPUs (Intel Xeon).", "UppASD, classical Heisenberg Monte Carlo temperature scan with the model's ground state (2 spins and 30 couplings per cell, supercells of some thousands of spins): 41 s on 16 vCPUs (AMD EPYC).", "Together these used 7.2 vCPU-hours."]}}